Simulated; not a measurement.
{"formula": "K2PtH4", "space_group": "P4_2/mnm", "property": "Seebeck coefficient against doping and temperature", "of": {"carriers": "electrons"}, "method": {"name": "Boltzmann equation at a constant relaxation time, on HSE06's bands with spin–orbit coupling, as our own script fitted them to its levels and r²SCAN's", "program": "The DFT code and BoltzTraP2 26.3.1", "known_error": "In our only tests with gaps over 1 eV in r²SCAN, on three oxides and TiCoSb, whose gaps reach 2.2 eV, it fell short of all 14 measured coefficients, typically by a third. Our checks add no k-points between the lines that a note describes, so a value can occasionally be off by several times what they show, above all where many bands cross near an edge, as in a supercell."}, "notes": ["Each mass is that of one parabolic band with as many electrons and the same conductivity or Seebeck coefficient.", "The values without an axis are for grains of all orientations side by side.", "While one sign of carrier conducts, the coefficient depends on how the relaxation time changes with energy, and not on its length. The second set of values has scattering in proportion to the density of states, which in doped crystals missed measurements by more, nearly always falling short, and sometimes had the wrong sign.", "The highest power factor is sought among the dopings of 10¹⁷ to 10²¹ per cm³ that give the coefficient the carriers' own sign, and leave the Fermi level within 0.5 eV of the gap.", "Doping only moves the Fermi level in the static crystal's bands, which is crude at 10²¹ per cm³. Phonon drag and polarons are left out, and whether the crystal can be so doped or so heated isn't calculated.", "The remaining notes are on the crystal's structure and ground state.", "The gap in r²SCAN is typically 20 to 30% too narrow, by our tests.", "With spin–orbit coupling a gap in r²SCAN is usually too narrow, so it needn't be nearer the real one than the gap without."], "values": {"net_doping_per_cm3": [1e+18, 1e+19, 1e+20, 1e+21], "seebeck_coefficient_microvolt_per_K": {"300 K": [-624, -426, -238, -80], "600 K": [-714, -515, -319, -134], "900 K": [-756, -557, -360, -167]}, "seebeck_coefficient_with_scattering_by_density_of_states_microvolt_per_K": {"300 K": [-545, -348, -165, -64], "600 K": [-663, -466, -273, -116], "900 K": [-724, -526, -330, -150]}, "seebeck_coefficient_by_axis_microvolt_per_K": {"a": {"300 K": [-630, -432, -244, -85], "600 K": [-720, -521, -325, -138], "900 K": [-760, -561, -363, -169]}, "c": {"300 K": [-606, -408, -218, -61], "600 K": [-690, -492, -295, -114], "900 K": [-738, -539, -342, -155]}}, "conductivity_over_relaxation_time_1e18_per_ohm_m_s": {"300 K": [0.028, 0.28, 2.7, 21], "600 K": [0.022, 0.22, 2.2, 19], "900 K": [0.02, 0.2, 1.9, 18]}, "conductivity_over_relaxation_time_by_axis_1e18_per_ohm_m_s": {"a": {"300 K": [0.032, 0.32, 3.1, 26], "600 K": [0.027, 0.27, 2.6, 24], "900 K": [0.024, 0.24, 2.4, 22]}, "c": {"300 K": [0.02, 0.2, 1.9, 12], "600 K": [0.013, 0.13, 1.3, 9.9], "900 K": [0.011, 0.11, 1.0, 8.8]}}, "fermi_level_above_the_conduction_band_bottom_eV": {"300 K": [-0.12, -0.06, 0.0, 0.11], "600 K": [-0.3, -0.19, -0.06, 0.09], "900 K": [-0.51, -0.33, -0.15, 0.06]}, "conductivity_mass_in_electron_masses": {"300 K": [1.0, 1.0, 1.1, 1.3], "600 K": [1.3, 1.3, 1.3, 1.5], "900 K": [1.4, 1.4, 1.5, 1.6]}, "seebeck_mass_in_electron_masses": {"300 K": [2.7, 2.8, 2.9, 2.8], "600 K": [2.8, 2.8, 2.7, 2.6], "900 K": [2.5, 2.5, 2.5, 2.4]}, "highest_power_factor_over_relaxation_time_1e10_W_per_m_K2_s": {"300 K": 19, "600 K": 36, "900 K": 49}, "doping_at_that_power_factor_per_cm3": {"300 K": 3e+20, "600 K": 6e+20, "900 K": 9e+20}, "seebeck_coefficient_at_that_power_factor_microvolt_per_K": {"300 K": -149, "600 K": -169, "900 K": -176}, "gap_of_these_bands_eV": 4.15}, "structure": {"cell": {"a": 5.583, "c": 8.107}, "sites": [["K", "4d", 0, 0.5, 0.25], ["Pt", "2a", 0, 0, 0], ["H", "4e", 0, 0, 0.2032], ["H", "4f", 0.2088, 0.2088, 0]], "relaxed_in": "r²SCAN", "starting_structure": "a calculated one from the Materials Project"}, "ground_state": {"method": "r²SCAN", "program": "dft", "energy_above_hull_meV_per_atom": 0, "magnetic_order": "none"}, "notes_on_the_results": {"notes": ["The bands are r²SCAN's, corrected by a fit to HSE06's own levels at 40 k-points. Near the edges the fit misses a point that is left out of it by about 2 meV, on average.", "The bands have a gap of 4.15 eV, against a gap of 3.31 eV in r²SCAN with spin–orbit coupling.", "Within 0.3 eV of their bottom, the conduction bands have minima at a point near k = (0.33, 0.33, 0) (4 valleys) and at A (one valley, shared by 2 bands, 0.03 eV higher). Here k is in the reciprocal axes of the conventional cell. Valleys with a barrier of under 15 meV between them count as one. Where two bands cross, the interpolation can make the crossing look like a valley.", "The sums count the calculated bands' states within 1.2 eV of the band edges, with BoltzTraP2's limit on the Fermi function's argument (fd._FD_XMAX) set to 60. For the second set, our script finds the mean squared velocity at each energy in bins of 0.005 meV, on up to eight randomly shifted k-meshes.", "BoltzTraP2 interpolated the bands from 419 k-points that symmetry leaves distinct, and misses further points near the edges by about 1 meV. The crystal's lattice planes lie up to 8.1 Å apart, so each k-point near a band edge was put on a line of 12 across the zone, at right angles to those planes. As a check, the sums were repeated with lines of half as many, and with a Fourier series that is smoother from one line to the next, each time with other random shifts. That changes the given tables of Seebeck coefficients and conductivities by 2% or less, with a coefficient's size taken as at least 86 μV/K and at most 500."]}, "run_times": {"this_property": ["r²SCAN+SOC single point with band energies, 6 runs (14 atoms, 36 k-points): from 6 s (bands at 4 k-points) to 17 s (bands at 83 k-points) on 16 vCPUs (AMD EPYC), summing to 59 s.", "Gaussian-process model of a hybrid's correction to the bands, 3 runs: 1 to 2 s each on 4 vCPUs (AMD EPYC), summing to 5 s.", "HSE06+SOC single point with band energies, 2 runs (14 atoms, 32 k-points, light settings): 60 s (bands at 12 k-points) and 77 s (bands at 18 k-points) on 16 vCPUs (AMD EPYC).", "r²SCAN+SOC single point with band energies, 2 runs (14 atoms, 36 k-points, bands at 151 k-points): 30 to 96 s each on 16 vCPUs (Intel Xeon).", "BoltzTraP2, band interpolation and Boltzmann transport, 3 runs (14 atoms, 10 bands): from 20 s (291 irreducible k-points) to 25 s (419 irreducible k-points) on 4 vCPUs (AMD EPYC), summing to 66 s.", "BoltzTraP2, band interpolation and search for valleys (14 atoms, 10 bands, 123 irreducible k-points): 3 s on 4 vCPUs (AMD EPYC).", "Together these used 91 vCPU-minutes."]}}